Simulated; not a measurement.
{"formula": "Ni5AuGa4", "space_group": "P4/mmm", "property": "Bader charges", "method": {"name": "r²SCAN, with Bader's analysis of the density", "program": "our DFT code", "known_error": "In our tests on over 100 crystals, our DFT code's and VASP's mean charges of an element differed by 0.01 e in the median, and by about 0.3 e at most, in perchlorates, where our DFT code's match a calculation with all the electrons."}, "notes": ["Sites are numbered by element in the order of the structure's list, and are given only where an element's atoms differ by 0.05 e or more.", "A Bader charge is not an oxidation state: in a salt it's usually smaller, and in an alloy it also counts how the atoms share the space.", "Our own script averages the atoms' charges, and gives any maximum of the density on a bond between two like atoms of a non-metal or metalloid to those atoms.", "Electrons between the atoms, as in an electride, count as an atom's unless the density has a maximum there.", "The values leave out spin–orbit coupling."], "structure": {"cell": {"a": 2.881, "c": 14.835}, "sites": [["Ni", "1a", 0, 0, 0], ["Ni", "2g", 0, 0, 0.1928], ["Ni", "2g", 0, 0, 0.3808], ["Au", "1d", 0.5, 0.5, 0.5], ["Ga", "2h", 0.5, 0.5, 0.0968], ["Ga", "2h", 0.5, 0.5, 0.2919]], "relaxed_in": "r²SCAN", "starting_structure": "a calculated one from the Alexandria database"}, "values": {"mean_charges_e": {"Ni": -0.22, "Au": -0.35, "Ga": 0.36}, "charges_of_unlike_sites_e": {"Ni1": -0.34, "Ni2": -0.33, "Ni3": -0.04}, "mean_basin_volumes_Å3": {"Ni": 11.7, "Au": 17.6, "Ga": 11.7}}, "ground_state": {"method": "r²SCAN", "program": "our DFT code", "energy_above_hull_meV_per_atom": 54, "magnetic_order": "none"}, "run_times": {"this_property": ["Our DFT code, r²SCAN single point with Bader charges (10 atoms, 864 k-points): 48 s on 4 vCPUs (Intel Xeon)."]}}